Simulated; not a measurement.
{"formula": "Ag2WO4", "space_group": "Pnnm", "property": "relaxed structure and ground state", "method": {"name": "r²SCAN", "program": "ABINIT 10.8.3", "in_general": "The crystal is relaxed with density functional theory in ABINIT, a plane-wave PAW code, using r²SCAN, a meta-GGA functional, with spin. DFT starts from a learned potential's guess (PET-MAD or PET-OMat) where that lies near the starting structure, and from the starting structure too where the guess goes far. A few collinear magnetic orders are tried wherever a moment survives, and the relaxation keeps the starting symmetry unless such an order lowers it. All this is at 0 K, for perfectly ordered crystals, without zero-point energy, spin–orbit coupling, a Hubbard U or long-range dispersion forces. ABINIT's PAW files are the JTH set, which was made with PBE.", "caveats": ["With this program's PAW files, the formation energies of some oxides, nitrides and fluorides lay 0.04 to 0.07 eV per atom from another program's in tests."]}, "values": {"volume_Å3_per_atom": 13.61, "density_g_per_cm3": 8.08, "formation_energy_eV_per_atom": -1.383, "band_gap_eV": 1.95, "least_direct_gap_eV": 1.98, "magnetic_order": "none"}, "structure": {"cell": {"a": 5.786, "b": 11.109, "c": 11.854}, "sites": [["Ag", "2a", 0, 0, 0], ["Ag", "2c", 0, 0.5, 0], ["Ag", "4e", 0, 0, 0.3621], ["Ag", "8h", 0.0357, 0.2367, 0.1796], ["W", "4f", 0, 0.5, 0.3491], ["W", "4g", 0.4424, 0.7548, 0], ["O", "4g", 0.1693, 0.6723, 0], ["O", "4g", 0.359, 0.0923, 0], ["O", "8h", 0.1017, 0.8097, 0.3828], ["O", "8h", 0.1861, 0.5806, 0.2561], ["O", "8h", 0.2136, 0.3752, 0.3858]], "relaxed_in": "r²SCAN", "starting_structure": "a calculated one from the Materials Project", "before_relaxation": {"space_group": "Pnn2", "cell": {"a": 5.95, "b": 11.164, "c": 12.305}, "sites": [["Ag", "2a", 0, 0, 0], ["Ag", "2a", 0, 0, 0.3267], ["Ag", "2a", 0, 0, 0.6621], ["Ag", "2b", 0, 0.5, 0.3111], ["Ag", "4c", 0.0132, 0.2458, 0.1433], ["Ag", "4c", 0.0204, 0.2378, 0.4981], ["W", "2b", 0, 0.5, 0.6748], ["W", "2b", 0, 0.5, 0.964], ["W", "4c", 0.0359, 0.2494, 0.8216], ["O", "4c", 0.1276, 0.8109, 0.9366], ["O", "4c", 0.1354, 0.8114, 0.7086], ["O", "4c", 0.1497, 0.5872, 0.8205], ["O", "4c", 0.1858, 0.5795, 0.5821], ["O", "4c", 0.1921, 0.5751, 0.0567], ["O", "4c", 0.1985, 0.3666, 0.709], ["O", "4c", 0.2005, 0.3657, 0.9319], ["O", "4c", 0.2111, 0.6539, 0.3179]]}}, "notes_on_the_results": {"notes": ["Relaxed Ag₂WO₄: space group Pnnm, 56 atoms in the primitive cell, 13.61 Å³ per atom, 8.08 g/cm³", "The crystal began in space group Pnn2 with 56 atoms in the primitive cell, and ended within 0.03 Å of this higher symmetry.", "Neighbours: Ag1 has 6 O (2 at 2.32 and 4 at 2.55 Å). Ag2 has 2 O at 2.15 Å (180° apart). Ag3 has 4 O (2 at 2.21 and 2 at 2.46 Å) [AgO₄, with angles of 85, 102, 111 and 167°]. Ag4 has 6 O at 2.37 to 2.64 Å [1 more O at 3.07 Å]. W1 has 6 O (2 at 1.78, 2 at 1.91 and 2 at 2.22 Å) [WO₆ octahedron, uneven bonds, angles 72 to 104°]. W2 has 6 O (3 at 1.81 to 1.83 and 3 at 2.05 to 2.11 Å) [WO₆ octahedron, uneven bonds, angles 73 to 104°]. O1 has 1 W at 1.83 Å and 3 Ag (1 at 2.15 and 2 at 2.64 Å). O2 has 3 W (1 at 2.05 and 2 at 2.22 Å) and 1 Ag at 2.32 Å. O3 and O4 have 1 W at 1.78 to 1.81 Å and 3 Ag at 2.21 to 2.59 Å. O5 has 2 W at 1.91 and 2.11 Å (109° apart) and 2 Ag at 2.37 and 2.55 Å. The shortest Ag–Ag distance is 3.27 Å, W–W 3.28 Å and Ag–W 3.29 Å.", "DFT ends in this structure from the starting structure. From a learned potential's guess it ends instead in another form, with space group Pnnm and 13.54 Å³ per atom, which is 8 meV per atom lower.", "Written out, that form is {\"group\": \"Pnnm\", \"cell\": {\"a\": 6.179, \"b\": 10.128, \"c\": 12.115}, \"sites\": [[\"Ag\", \"2a\", 0, 0, 0], [\"Ag\", \"2c\", 0, 0.5, 0], [\"Ag\", \"4e\", 0, 0, 0.2804], [\"Ag\", \"8h\", -0.0129, 0.2459, 0.1476], [\"W\", \"4f\", 0, 0.5, 0.3557], [\"W\", \"4g\", 0.5153, 0.7256, 0], [\"O\", \"4g\", 0.2981, 0.6089, 0], [\"O\", \"4g\", 0.3387, 0.0837, 0], [\"O\", \"8h\", 0.184, 0.8253, 0.3865], [\"O\", \"8h\", 0.186, 0.5768, 0.2632], [\"O\", \"8h\", 0.1645, 0.3457, 0.3894]]}", "Neighbours in that form: Ag1 and Ag2 have 6 O (2 at 2.15 to 2.26 and 4 at 2.92 to 2.97 Å, the nearest two 180° apart) and 4 Ag at 3.07 to 3.13 Å [more O from 3.48 Å]. Ag3 has 4 O (2 at 2.16 and 2 at 2.46 Å, the nearest two 152° apart) and 2 Ag at 2.97 Å [AgO₄, with angles of 88, 106, 117 and 152°]. Ag4 has 5 O (2 at 2.22 to 2.24, 1 at 2.52 and 2 at 2.86 to 2.91 Å, the nearest two 158° apart) and 3 Ag (1 at 2.97, 1 at 3.07 and 1 at 3.13 Å) [2 more O at 3.17 to 3.26 Å]. W1 has 6 O (2 at 1.78, 2 at 1.91 and 2 at 2.18 Å) [WO₆ octahedron, uneven bonds, angles 74 to 102°]. W2 has 6 O (3 at 1.79 to 1.80 and 3 at 2.12 to 2.13 Å) [WO₆ octahedron, uneven bonds, angles 73 to 104°]. O1 has 1 W at 1.79 Å and 3 Ag (1 at 2.15 and 2 at 2.91 Å). O2 has 3 W (1 at 2.13 and 2 at 2.18 Å) and 1 Ag at 2.26 Å. O3 has 1 W at 1.80 Å and 3 Ag (1 at 2.22, 1 at 2.46 and 1 at 2.97 Å). O4 has 1 W at 1.78 Å and 3 Ag (1 at 2.16, 1 at 2.52 and 1 at 2.86 Å). O5 has 2 W at 1.91 and 2.12 Å and 2 Ag at 2.24 and 2.92 Å. The shortest W–W distance is 3.28 Å and Ag–W 3.50 Å.", "What follows is of the first structure, and not of that form.", "Formation energy: −1.383 eV per atom, from fcc Ag (space group Fm-3m), bcc W (space group Im-3m) and O₂ molecules.", "Magnetism: no moments survive from a start with parallel spins.", "Band gap (r²SCAN): 1.95 eV, indirect, from Γ to a point near k = (0, 0.39, 0). At their nearest, the two edges' k-points lie 0.22 Å⁻¹ apart. The least direct gap is 1.98 eV, at a point near k = (0, 0.24, 0). Here k is in the reciprocal axes of the conventional cell."]}, "run_times": {"this_calculation": ["The learned potential PET-MAD, first guess at the structure, which DFT may not use (56 atoms): 23 s on 4 vCPUs (Intel Xeon).", "ABINIT, r²SCAN single point, 2 runs (56 atoms, 12 k-points, spin-polarised, light settings): 30 to 39 min each on 16 vCPUs.", "The learned potential PET-OMat, finite-difference Hessian to precondition DFT's relaxation, 5 runs (56 atoms): 16 to 21 s each on 4 vCPUs, summing to 91 s.", "ABINIT, r²SCAN relaxation, 5 runs (56 atoms): from 1.9 h (45 k-points, 3 steps) to 7.1 h (12 k-points, 9 steps) on 16 vCPUs (AMD EPYC), summing to 16 h.", "ABINIT, r²SCAN single point with band energies, unfinished (56 atoms, 12 k-points): 51 min on 16 vCPUs (AMD EPYC).", "ABINIT, r²SCAN single point with band energies (56 atoms, 45 k-points, bands at 86 k-points): 80 min on 16 vCPUs (AMD EPYC).", "Together these used 311 vCPU-hours."]}}